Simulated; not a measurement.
{"formula": "Ti2ZnN", "space_group": "P6_3/mmc", "property": "phonon spectrum", "method": {"name": "harmonic phonons by finite displacements in r²SCAN", "program": "The DFT code for the forces and phonopy 4.13 for the interpolation, with our own scripts for the force constants and sums", "known_error": "In our tests on crystals that r²SCAN makes metals without moments, the entropy at 298 K was typically 2% from the measured one and at worst 13% too low (13 crystals), the highest optical frequency at Γ, without any longitudinal shift, typically 4% and at worst 14% (14), and the zone's boundary wasn't tested."}, "notes": ["The force constants are from frozen waves at 8 distinct wavevectors, on a superlattice that is at least 12 Å across.", "The electrons are smeared by 0.15 eV, which weakens any anomaly that comes from the Fermi surface.", "The sums over the modes are given whether or not the crystal survives to each temperature, and leave out anharmonicity, thermal expansion and the electrons' part.", "The k-points can move a metal's low modes far: in our tests a denser mesh raised one by half in one metal, and made a large imaginary one real in another.", "An instability that the Fermi surface causes between the calculated wavevectors could be missed, as could a weak one to a uniform strain.", "The Debye temperature is that of a Debye spectrum with the same mean frequency, and can lie far from the usual one, which rests on the sound waves.", "The dispersion's lines are in the reciprocal axes of the conventional cell, and run from Γ up to the wave that doubles the primitive cell. A point with * is interpolated, which is least sure for the lowest branches, and can make a real mode imaginary."], "values": {"has_imaginary_modes": false, "highest_frequency_cm-1": 624, "optical_frequencies_at_gamma_cm-1": [85, 85, 100, 100, 131, 131, 147, 168, 231, 238, 238, 240, 240, 340, 358, 546, 549, 609, 609, 612, 612], "frequencies_at_zone_boundary_cm-1": {"A": [49, 49, 49, 49, 84, 84, 121, 121, 121, 121, 211, 211, 239, 239, 239, 239, 349, 349, 546, 546, 611, 611, 611, 611], "M": [88, 91, 98, 99, 170, 173, 235, 249, 255, 257, 260, 266, 268, 269, 308, 308, 332, 337, 521, 521, 606, 608, 616, 619], "L": [89, 89, 98, 98, 171, 171, 241, 241, 256, 256, 263, 263, 269, 269, 308, 308, 336, 336, 521, 521, 607, 607, 617, 617]}, "dispersion_cm-1": {"(ζ, 0, 0)": {"ζ = 0": [0, 0, 0, 85, 85, 100, 100, 131, 131, 147, 168, 231, 238, 238, 240, 240, 340, 358, 546, 549, 609, 609, 612, 612], "ζ = 1/8*": [63, 68, 80, 88, 98, 119, 140, 141, 159, 161, 185, 218, 245, 247, 257, 262, 337, 354, 546, 549, 601, 604, 611, 613], "ζ = 1/4": [70, 86, 93, 94, 130, 163, 181, 183, 187, 214, 236, 247, 259, 260, 287, 290, 330, 346, 539, 542, 594, 596, 614, 615], "ζ = 3/8*": [86, 88, 91, 96, 164, 171, 209, 232, 235, 236, 260, 268, 269, 272, 304, 305, 330, 340, 528, 528, 601, 601, 615, 617], "ζ = 1/2": [88, 91, 98, 99, 170, 173, 235, 249, 255, 257, 260, 266, 268, 269, 308, 308, 332, 337, 521, 521, 606, 608, 616, 619]}, "(ζ, ζ, 0)": {"ζ = 0": [0, 0, 0, 85, 85, 100, 100, 131, 131, 147, 168, 231, 238, 238, 240, 240, 340, 358, 546, 549, 609, 609, 612, 612], "ζ = 1/6*": [61, 83, 98, 100, 144, 166, 187, 203, 206, 215, 244, 252, 273, 276, 292, 293, 328, 345, 537, 539, 597, 598, 614, 615], "ζ = 1/4": [65, 71, 110, 114, 171, 174, 218, 242, 252, 254, 255, 262, 286, 299, 301, 303, 336, 343, 524, 525, 614, 615, 617, 619], "ζ = 1/3*": [67, 67, 116, 120, 174, 174, 242, 242, 261, 261, 271, 274, 287, 287, 305, 305, 341, 342, 520, 520, 622, 622, 624, 624], "ζ = 1/2": [88, 91, 98, 99, 170, 173, 235, 249, 255, 257, 260, 266, 268, 269, 308, 308, 332, 337, 521, 521, 606, 608, 616, 619]}, "(0, 0, ζ)": {"ζ = 0": [0, 0, 0, 85, 85, 100, 100, 131, 131, 147, 168, 231, 238, 238, 240, 240, 340, 358, 546, 549, 609, 609, 612, 612], "ζ = 1/8*": [13, 13, 22, 80, 80, 104, 104, 130, 130, 138, 176, 230, 238, 238, 240, 240, 341, 357, 546, 548, 609, 609, 612, 612], "ζ = 1/4*": [25, 25, 43, 71, 71, 110, 110, 122, 128, 128, 188, 226, 238, 238, 240, 240, 343, 355, 545, 547, 610, 610, 612, 612], "ζ = 3/8*": [37, 37, 61, 61, 64, 104, 116, 116, 125, 125, 200, 219, 239, 239, 239, 239, 346, 352, 545, 546, 610, 610, 611, 611], "ζ = 1/2": [49, 49, 49, 49, 84, 84, 121, 121, 121, 121, 211, 211, 239, 239, 239, 239, 349, 349, 546, 546, 611, 611, 611, 611]}}, "density_of_states": {"bin_width_cm-1": 40, "percent_of_modes": [0, 6, 11, 4, 9, 9, 18, 10, 8, 0, 0, 0, 0, 8, 3, 14]}, "mean_frequency_cm-1": 306, "mean_frequency_by_element_cm-1": {"Ti": 275, "Zn": 122, "N": 553}, "debye_temperature_of_the_mean_frequency_K": 587, "widest_gap_cm-1": 162, "branch_groups": [{"branches": 16, "range_cm-1": [0, 310], "kinetic_energy_percent": {"Ti": 59, "Zn": 37}}, {"branches": 2, "range_cm-1": [328, 358], "kinetic_energy_percent": {"Ti": 99}}, {"branches": 2, "range_cm-1": [520, 549], "kinetic_energy_percent": {"N": 89, "Ti": 11}}, {"branches": 4, "range_cm-1": [594, 624], "kinetic_energy_percent": {"N": 92}}], "zero_point_energy_meV_per_atom": 56.9, "vibrational_free_energy_meV_per_atom": {"50 K": 57, "100 K": 55, "200 K": 44, "298 K": 24, "600 K": -73, "1000 K": -258}, "vibrational_entropy_J_per_K_mol_atoms": {"50 K": 1.6, "100 K": 6.0, "200 K": 15.2, "298 K": 22.6, "600 K": 38.1, "1000 K": 50.4}, "isochoric_heat_capacity_J_per_K_mol_atoms": {"50 K": 3.6, "100 K": 9.5, "200 K": 16.9, "298 K": 20.3, "600 K": 23.5, "1000 K": 24.4}, "isochoric_specific_heat_at_298_K_J_per_g_K": 0.463, "mean_on_site_force_constant_N_per_m": {"Ti": 234, "Zn": 68, "N": 262}, "rms_displacement_along_one_axis_at_298_K_Å": {"Ti": 0.059, "Zn": 0.106, "N": 0.063}, "rms_displacement_along_one_axis_at_0_K_Å": {"Ti": 0.038, "Zn": 0.049, "N": 0.049}, "rms_displacement_by_axis_at_298_K_Å": {"Ti": {"c": 0.062, "perpendicular to c": 0.057}, "Zn": {"c": 0.067, "perpendicular to c": 0.121}, "N": {"c": 0.07, "perpendicular to c": 0.059}}}, "structure": {"cell": {"a": 3.005, "c": 13.303}, "sites": [["Ti", "4f", "1/3", "2/3", 0.5845], ["Zn", "2c", "1/3", "2/3", 0.25], ["N", "2a", 0, 0, 0]], "relaxed_in": "r²SCAN", "starting_structure": "a calculated one from the Open Quantum Materials Database"}, "ground_state": {"method": "r²SCAN", "program": "dft", "energy_above_hull_meV_per_atom": 39, "magnetic_order": "none"}, "notes_on_the_results": {"notes": ["The zone's boundary is listed only where a wave doubles the cell. The softest mode there has 57% of its kinetic energy on Ti and 35% on Zn, and moves the atoms mostly perpendicular to c.", "The remaining notes are on the crystal's structure and ground state.", "The crystal lies 39 meV per atom above another structure of this formula, one from the Materials Project in space group Cmcm."]}, "run_times": {"this_property": ["r²SCAN single point (8 atoms, 1,024 k-points): 15 s on 4 vCPUs (AMD EPYC).", "r²SCAN single point, 32 runs: from 24 s (8 atoms, 1,024 k-points) to 2.9 min (32 atoms, 256 k-points) on 16 vCPUs (AMD EPYC), summing to 51 min.", "phonopy, phonon spectrum and thermal properties from given force constants (8 atoms): 2 s on 4 vCPUs (AMD EPYC).", "phonopy, phonon density of states from given force constants (8 atoms): 2 s on 4 vCPUs (AMD EPYC).", "phonopy, phonon dispersion from given force constants (8 atoms): 2 s on 4 vCPUs (AMD EPYC).", "Together these used 14 vCPU-hours."]}}